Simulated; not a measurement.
{"formula": "SnI2", "space_group": "C2/m", "property": "surface energy and band edges", "of": {"face": "(1 0 0)", "termination": "half a plane of Sn, with I at 1.12 Å beneath it as cut"}, "method": {"name": "r²SCAN+rVV10 on a slab, with HSE06 for the band edges that are marked so", "program": "dft", "known_error": "In our tests on ten faces, ionisation energies were on average 0.4 eV off in HSE06 and 0.8 in r²SCAN, and up to 1.1 and 1.7 too low (MgO), and seven faces' affinities 0.3 and 0.4 eV off on average, and up to 0.9 and 1.2; the surface energy is untested."}, "notes": ["Layers, chains or molecules can stay where the learned potential left them, with forces under the limit, so the outer atoms' moves are unsure.", "The cut leaves half of one plane on each side, and a face that ends in a whole plane can have very different values.", "The cut breaks 6.2 Sn–I (3.15 to 3.19 Å) bonds per nm², for the two new faces together.", "The slab is bare and stoichiometric. A learned potential (PET-OMat) chose its cut and starting positions, from which r²SCAN+rVV10 relaxed it, with its middle held. A reconstruction may have been missed.", "The remaining notes are on the crystal's structure and ground state.", "The gap of a halide in r²SCAN+rVV10 is typically 25 to 35% too narrow, by our tests.", "With spin–orbit coupling a gap in r²SCAN+rVV10 is usually too narrow, so it needn't be nearer the real one than the gap without."], "values": {"surface_energy_J_per_m2": 0.19, "ionisation_energy_eV": 5.33, "electron_affinity_eV": 3.51, "ionisation_energy_hse06_eV": 5.55, "electron_affinity_hse06_eV": 3.38, "gap_at_face_eV": 1.82, "tensile_surface_stress_averaged_over_directions_N_per_m": 0.1, "outer_atoms_move_out_from_slab_middle_A": {"Sn": -0.32}}, "measured": ["Measured on SnI2 (C2/m): ionisation energy 5.64 eV (film, UPS)."], "structure": {"cell": {"a": 14.224, "b": 4.447, "c": 10.924, "beta": 92.15}, "sites": [["Sn", "2a", 0, 0, 0], ["Sn", "4i", 0.267, 0, 0.308], ["I", "4i", 0.0787, 0, 0.7308], ["I", "4i", 0.3528, 0, 0.9224], ["I", "4i", 0.3604, 0, 0.5609]], "relaxed_in": "r²SCAN+rVV10", "starting_structure": "a calculated one from the Materials Project", "slab": {"atoms": 54, "thickness_A": 21.3, "surface_cell": {"a": 8.89, "b": 10.92, "gamma": 90.0}}}, "ground_state": {"method": "r²SCAN+rVV10", "program": "dft", "energy_above_hull_meV_per_atom": 0, "magnetic_order": "none"}, "notes_on_the_results": {"notes": ["The values leave out spin–orbit coupling, which takes the crystal's gap from 1.82 to 1.67 eV, and can move both band edges.", "Another cut of this face gives 0.2 J/m², as the mean of its two sides."]}, "run_times": {"this_property": ["The learned potential PET-OMat, first guess at the structure, which DFT may not use (9 atoms): 7 s on 4 vCPUs (AMD EPYC).", "The learned potential PET-OMat, screening and relaxations of candidate slabs, 3 runs (at most 128 atoms): from 32 s (1 face) to 5.8 min (16 faces) on 16 vCPUs (AMD EPYC), summing to 7.4 min.", "r²SCAN+rVV10 relaxation in a fixed cell, 10 runs (cell with vacuum): from 17 s (9 atoms, 16 k-points, 7 steps) to 67 s (36 atoms, 6 k-points, 7 steps) on 16 vCPUs (AMD EPYC), summing to 6.0 min.", "r²SCAN+rVV10 single point, 11 runs: from 7 s (18 atoms, 3×3×3 k-mesh) to 45 s (54 atoms, 6 k-points, cell with vacuum) on 16 vCPUs (AMD EPYC), summing to 3.8 min.", "r²SCAN+rVV10 single point, 11 runs: from 9 s (9 atoms, 9 k-points, cell with vacuum) to 39 s (18 atoms, 15 k-points, cell with vacuum) on 4 vCPUs (AMD EPYC), summing to 3.9 min.", "r²SCAN+rVV10 single point with band energies, 5 runs (cell with vacuum): from 37 s (18 atoms, 15 k-points, bands at 32 k-points) to 2.0 min (54 atoms, 6 k-points, bands at 17 k-points) on 16 vCPUs (AMD EPYC), summing to 5.5 min.", "r²SCAN+rVV10 single point with band energies, 2 runs (9 atoms, bands at 1 k-point): 7 s (24 k-points) and 8 s (30 k-points) on 4 vCPUs (AMD EPYC).", "HSE06 single point with band energies (9 atoms, 30 k-points, bands at 7 k-points): 40 s on 16 vCPUs (AMD EPYC).", "HSE06 single point, 5 runs (cell with vacuum): from 15 s (9 atoms, 9 k-points) to 2.5 min (36 atoms, 4 k-points) on 16 vCPUs (AMD EPYC), summing to 5.0 min.", "Together these used 7.8 vCPU-hours.", "These runs were for 5 cuts of its faces together."]}}